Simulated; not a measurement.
{"formula": "PbHgF6", "space_group": "R-3", "property": "electric field gradients and quadrupole couplings", "method": {"name": "r²SCAN", "program": "dft", "known_error": "These runs use's own PAW data, which differ from the ground state's."}, "notes": ["The gradients are for atoms at rest. Vzz is the tensor's principal value of largest size. A coupling is the size of eQVzz/h, for the isotope's tabulated quadrupole moment Q (Stone, IAEA, INDC(NDS)-0833, 2021).", "Spin–orbit coupling is left out, which can move the gradients at and beside Pb and Hg. In our tests it moved some heavy elements' by next to nothing, and Bi's in Bi₂Se₃ by over half.", "We haven't compared a gradient at Pb and Hg with measurement, so the known error doesn't cover it.", "The remaining notes are on the crystal's structure and ground state.", "The gap of a halide in r²SCAN is typically 25 to 35% too narrow, by our tests.", "With spin–orbit coupling a gap in r²SCAN is usually too narrow, so it needn't be nearer the real one than the gap without."], "structure": {"cell": {"a": 5.298, "c": 15.793}, "sites": [["Pb", "3a", 0, 0, 0], ["Hg", "3b", 0, 0, 0.5], ["F", "18f", 0.0002, 0.3171, 0.9223]], "relaxed_in": "r²SCAN", "starting_structure": "a calculated one from the Materials Project"}, "values": {"sites": {"Pb": {"Vzz_1e21_V_per_m2": -4.82, "asymmetry": 0.0}, "Hg": {"Vzz_1e21_V_per_m2": -6.08, "asymmetry": 0.0, "Vzz_axis": "along c", "isotope": "201Hg", "quadrupole_coupling_size_MHz": 56.9, "highest_NQR_line_MHz": 28.4}, "F": {"Vzz_1e21_V_per_m2": 15.3, "asymmetry": 0.28}}}, "ground_state": {"method": "r²SCAN", "program": "dft", "energy_above_hull_meV_per_atom": 0, "magnetic_order": "none"}, "run_times": {"this_property": ["r²SCAN single point with electric field gradients (8 atoms, 7×7×7 k-mesh): 14 s on 4 vCPUs (Intel Xeon)."]}}